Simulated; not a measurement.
{"formula": "Yb2Au3Sn2", "space_group": "R-3m", "property": "Mössbauer parameters", "of": {"nucleus": "197Au"}, "method": {"name": "r²SCAN", "program": "dft", "known_error": "Those of linear gold(I) were 11 to 38% too small, and those of square-planar gold(III) up to 1.9 mm/s off, most of all where the measured one is near zero."}, "notes": ["Spin–orbit coupling is left out, which can move the gradients at and beside Yb, Au and Sn. In our tests it moved some heavy elements' by next to nothing, and Bi's in Bi₂Se₃ by over half.", "The line was fitted to shifts from −1.47 to +2.45 mm/s, so one outside that range may be further off.", "The remaining notes are on the crystal's structure and ground state.", "r²SCAN binds trivalent Yb too weakly, by about 0.6 eV for each Yb atom beyond its usual error, and divalent YbCl₂ by 0.4, in our tests against measurement. It also puts Yb's filled 4f levels too high, which narrows the gap of a compound of divalent Yb or closes it."], "values": {"sites": {"Au1": {"isomer_shift_mm_per_s": null, "quadrupole_splitting_mm_per_s": 0.26, "Vzz_1e21_V_per_m2": 2.44, "asymmetry": 0, "Vzz_axis": "along c (along its bonds to Sn and Yb)"}, "Au2": {"isomer_shift_mm_per_s": null, "quadrupole_splitting_mm_per_s": 3.62, "Vzz_1e21_V_per_m2": 34.1, "asymmetry": 0, "Vzz_axis": "along c"}, "Au3": {"isomer_shift_mm_per_s": null, "quadrupole_splitting_mm_per_s": -1.01, "Vzz_1e21_V_per_m2": -9.5, "asymmetry": 0, "Vzz_axis": "along c (along its bonds to Sn and Yb)"}}}, "structure": {"cell": {"a": 4.784, "c": 47.297}, "sites": [["Yb", "3a", 0, 0, 0], ["Yb", "3b", 0, 0, 0.5], ["Yb", "6c", 0, 0, 0.0776], ["Au", "6c", 0, 0, 0.1431], ["Au", "6c", 0, 0, 0.2986], ["Au", "6c", 0, 0, 0.4344], ["Sn", "6c", 0, 0, 0.2088], ["Sn", "6c", 0, 0, 0.3738]], "relaxed_in": "r²SCAN", "starting_structure": "a measured one from the Crystallography Open Database"}, "ground_state": {"method": "r²SCAN", "program": "dft", "energy_above_hull_meV_per_atom": 0, "magnetic_order": "none"}, "notes_on_the_results": {"notes": ["The parameters are for atoms at rest. Velocities are for the γ ray of 77.3 keV. The splitting has the sign of eQVzz, for the ground level's tabulated quadrupole moment Q of +547 mb (Stone, IAEA, INDC(NDS)-0833, 2021). A site's number counts its element's sites in the structure's order.", "At Au1 the isomer shift comes out as +4.28 mm/s.", "At Au2 the isomer shift comes out as +3.61 mm/s.", "At Au3 the isomer shift comes out as +4.75 mm/s.", "By Löwdin's projections in the DFT code, Au1's d orbitals hold 9.65 electrons, and dxy + dx²−y² − (dxz + dyz)/2 − dz² is −0.02, with z along the axis of Vzz; Au2's d orbitals hold 9.63 electrons, and dxy + dx²−y² − (dxz + dyz)/2 − dz² is −0.08, with z along the axis of Vzz; Au3's d orbitals hold 9.63 electrons, and dxy + dx²−y² − (dxz + dyz)/2 − dz² is +0.01, with z along the axis of Vzz. These counts move charge from anions to cations, so they compare only between sites with like neighbours, and to about 0.03 electron. A positive imbalance makes Vzz more positive, but uneven p orbitals, which aren't counted, often outweigh it.", "The isomer shift is against a source in Pt, from the density at the nucleus by a straight line that is fitted to the measured shifts of 12 sites. It misses those by nearly a fifth of their range, so the shift isn't given as a value."]}, "run_times": {"this_property": ["r²SCAN single point with electric field gradients (14 atoms, 675 k-points): 90 s on 4 vCPUs (Intel Xeon).", "r²SCAN single point with electric field gradients on a coarser k-mesh as a check (14 atoms, 392 k-points): 3.9 min on 4 vCPUs (Intel Xeon).", "r²SCAN single point (14 atoms, 392 k-points): 29 s on 16 vCPUs (AMD EPYC).", "Together these used 29 vCPU-minutes."]}}